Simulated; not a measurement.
{"formula": "Zr3Pd2PtAl3", "space_group": "P-62m", "property": "electric field gradients and quadrupole couplings", "method": {"name": "r²SCAN", "program": "our DFT code", "known_error": "These runs use's own PAW data, which differ from the ground state's."}, "notes": ["The gradients are for atoms at rest. Vzz is the tensor's principal value of largest size. A coupling is the size of eQVzz/h, for the isotope's tabulated quadrupole moment Q (Stone, IAEA, INDC(NDS)-0833, 2021).", "Spin–orbit coupling is left out, which can move the gradients at and beside Pt. In our tests it moved some heavy elements' by next to nothing, and Bi's in Bi₂Se₃ by over half.", "We haven't compared a gradient at Pt with measurement, so the known error doesn't cover it."], "caution": "Some of these results are doubtful; see the notes after them.", "values": {"sites": {"Zr": {"Vzz_1e21_V_per_m2": 2.14, "asymmetry": 0.71, "isotope": "91Zr", "quadrupole_coupling_size_MHz": 9.11, "highest_NQR_line_MHz": 2.53}, "Pd": {"Vzz_1e21_V_per_m2": 13.7, "asymmetry": 0.0, "isotope": "105Pd", "quadrupole_coupling_size_MHz": 218, "highest_NQR_line_MHz": 65.4}, "Pt": {"Vzz_1e21_V_per_m2": 19.4, "asymmetry": 0.0, "Vzz_axis": "along c"}, "Al": {"Vzz_1e21_V_per_m2": 0.84, "asymmetry": 0.53, "isotope": "27Al", "quadrupole_coupling_size_MHz": 2.97, "highest_NQR_line_MHz": 0.85}}}, "structure": {"cell": {"a": 7.137, "c": 3.621}, "sites": [["Zr", "3f", 0.4016, 0, 0], ["Pd", "2d", "1/3", "2/3", 0.5], ["Pt", "1a", 0, 0, 0], ["Al", "3g", 0.7441, 0, 0.5]], "relaxed_in": "r²SCAN", "starting_structure": "a calculated one from the Open Quantum Materials Database"}, "ground_state": {"method": "r²SCAN", "program": "our DFT code", "energy_above_hull_meV_per_atom": 15, "magnetic_order": "none"}, "notes_on_the_results": {"notes": ["By Löwdin's projections in our DFT code, Pt's d orbitals hold 8.95 electrons, and dxy + dx²−y² − (dxz + dyz)/2 − dz² is −0.06, with z along the axis of Vzz. These counts move charge from anions to cations, so they compare only between sites with like neighbours, and to about 0.03 electron. A positive imbalance makes Vzz more positive, but uneven p orbitals, which aren't counted, often outweigh it.", "The gradient at Pd and Pt is what is left of large parts that cancel. In our repeats of gradients over 0.3 × 10²¹ V/m² that passed our other checks, our DFT code's and VASP's sizes differed by over a quarter at 3 of 36 sites of Pd.", "At Zr, Pd and Al, a coarser mesh of k-points may change the gradient by up to a quarter, or by 0.04 × 10²¹ V/m² where it is small."]}, "run_times": {"this_property": ["Our DFT code, r²SCAN single point with electric field gradients (9 atoms, 3,312 k-points): 73 s on 4 vCPUs (Intel Xeon).", "Our DFT code, r²SCAN single point with electric field gradients on a coarser k-mesh as a check (9 atoms, 1,458 k-points): 35 s on 4 vCPUs (Intel Xeon).", "Our DFT code, r²SCAN single point (9 atoms, 686 k-points): 22 s on 4 vCPUs (AMD EPYC).", "Together these used 8.7 vCPU-minutes."]}}